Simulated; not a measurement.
{"formula": "CaSnO3", "space_group": "Pnma", "property": "relaxed structure and ground state", "method": {"name": "r²SCAN", "program": "dft", "spin_orbit_shift_from": {"band gap": "r²SCAN+SOC", "formation energy": "r²SCAN+SOC"}, "in_general": "The crystal is relaxed with density functional theory in a plane-wave PAW code, using r²SCAN, a meta-GGA functional, with spin. DFT starts from a learned potential's guess (PET-MAD or PET-OMat) where that lies near the starting structure, and from the starting structure too where the guess goes far. A few collinear magnetic orders are tried wherever a moment survives, and the relaxation keeps the starting symmetry unless such an order lowers it. All this is at 0 K, for perfectly ordered crystals, without zero-point energy, spin–orbit coupling, a Hubbard U or long-range dispersion forces."}, "structure": {"cell": {"a": 5.684, "b": 7.894, "c": 5.513}, "sites": [["Ca", "4c", 0.0533, 0.25, 0.4859], ["Sn", "4a", 0, 0, 0], ["O", "4c", 0.4614, 0.25, 0.6036], ["O", "8d", 0.2013, 0.5543, 0.6979]], "relaxed_in": "r²SCAN", "starting_structure": "a measured one from the Crystallography Open Database", "before_relaxation": {"space_group": "Pnma", "cell": {"a": 5.681, "b": 7.906, "c": 5.532}, "sites": [["Ca", "4c", 0.0509, 0.25, 0.4869], ["Sn", "4a", 0, 0, 0], ["O", "4c", 0.4615, 0.25, 0.5994], ["O", "8d", 0.2019, 0.5514, 0.6992]]}}, "values": {"volume_Å3_per_atom": 12.37, "density_g_per_cm3": 5.55, "formation_energy_eV_per_atom": -2.5, "cohesive_energy_eV_per_atom": 5.27, "band_gap_eV": 3.25, "least_direct_gap_eV": 3.37, "formation_energy_with_spin_orbit_eV_per_atom": -2.495, "band_gap_with_spin_orbit_eV": 3.25, "magnetic_order": "none"}, "measured": ["Measured at an unlisted temperature: a = 5.681 Å, b = 7.906 Å and c = 5.532 Å (Vegas et al., Acta Crystallographica B, 1986; COD 9015404). The relaxed volume is 0.4% smaller. In the measured cell, the relaxed fractional coordinates put every atom within 0.03 Å of its measured place."], "notes_on_the_results": {"notes": ["Relaxed CaSnO₃: space group Pnma, 20 atoms in the primitive cell, 12.37 Å³ per atom, 5.55 g/cm³", "Neighbours: Ca has 8 O at 2.32 to 2.80 Å [1 more O at 3.29 Å]. Sn has 6 O (2 at 2.06 and 4 at 2.07 Å) [SnO₆ octahedron]. O1 has 2 Sn at 2.07 Å (146° apart) and 2 Ca at 2.32 and 2.41 Å. O2 has 2 Sn at 2.06 and 2.07 Å (147° apart) and 3 Ca (1 at 2.35, 1 at 2.62 and 1 at 2.80 Å). The shortest Ca–Sn distance is 3.22 Å, Ca–Ca 3.85 Å and Sn–Sn 3.95 Å.", "Formation energy: −2.500 eV per atom, from fcc Ca (space group Fm-3m), grey Sn (space group Fd-3m) and O₂ molecules.", "Magnetism: no moments survive from a start with parallel spins.", "Band gap (r²SCAN): 3.25 eV, indirect, from the zone-boundary point k = (0.5, 0, 0.5) to Γ. The least direct gap is 3.37 eV, at Γ. Here k is in the reciprocal axes of the conventional cell.", "Band gap in r²SCAN, with spin–orbit coupling: 3.25 eV, against 3.25 eV without it. With it the least direct gap is 3.37 eV.", "In r²SCAN the coupling raises the formation energy by 0.005 eV per atom, to −2.495."]}, "run_times": {"this_calculation": ["r²SCAN single point, 3 runs (20 atoms): from 10 s (36 k-points, spin-polarised) to 52 s (150 k-points) on 4 vCPUs, summing to 72 s.", "r²SCAN relaxation (20 atoms, 36 k-points, 5 steps): 17 s on 4 vCPUs (Intel Xeon).", "r²SCAN single point with band energies (20 atoms, 36 k-points, bands at 71 k-points): 7 s on 16 vCPUs (AMD EPYC).", "r²SCAN single point with band energies (20 atoms, 36 k-points, bands at 8 k-points): 17 s on 4 vCPUs (Intel Xeon).", "r²SCAN+SOC single point with band energies (20 atoms, 24 k-points, bands at 13 k-points): 12 s on 16 vCPUs (AMD EPYC).", "Together these used 12 vCPU-minutes."]}}